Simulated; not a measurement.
{"what": "the Al 2p XPS line, atom by atom", "series": ["the Al 2p line in this stack, by the atom's bonds and depth, with typical atoms of the commonest and the most unlike bondings", "the core lines of Al₀.₂₅Ga₀.₇₅N on GaN(0001) and of stacks of the same bonding, by the barrier's share of Al"], "stack": "Al₀.₅Ga₀.₅N on GaN(0001)", "model": "The clean cell has 320 atoms and is 12.7 × 11.0 Å in the plane. It repeats 13 Å of GaN and 13 Å of Al₀.₅Ga₀.₅N, with no vacuum. The cell is a coherent (0001) superlattice of 13 Å of GaN and 13 Å of Al₀.₅Ga₀.₅N, with GaN's r²SCAN lattice constant in the plane (a = 3.184 Å). The Al₀.₅Ga₀.₅N is stretched by 1.3%. An alloy is ordered, so that each site's four neighbours have their sublattice's mean composition, and its band edges differ somewhat from a random one's. The stack has no carriers to screen its interfaces' polarisation charges, so each layer has a field, and there is no electron gas. It was built from the ideal lattices, and r²SCAN relaxed its atoms and its period.", "method": "XPS binding energies by ΔSCF in VASP 6.6.1, with plane waves to 420 eV and PAW potentials, in the screened hybrid HSE06, the meta-GGA r²SCAN and the GGA PBEsol, each self-consistent. A binding energy is the total energy with one core electron taken from one atom, less the ground state's, with the atoms held. The valence electrons relax about the hole. The hole is spherical and has no spin, and the other core electrons are frozen, so there are no multiplets, spin–orbit splittings, satellites or widths. The structures were relaxed beforehand in our DFT code's HSE06. The runs have the one k-point (¼, ¼, ¼). The electron leaves the cell, and the hole's periodic images are removed by this study's own solution of Komsa and Pasquarello's model, with the layers' calculated optical permittivities. That leaves a lone hole at its nearest interface, with the thick layer on each side going on for ever, and with any layer of under 8.5 Å between them as it is. No layer has free carriers. The PAW files are Al_GW, Ga_d and N. VASP's warning from BRMIX comes once, as a charged cell's run starts from neutral atoms' densities, and is harmless there. Where mixing didn't settle, a run went on by direct minimisation, and any error from FEXCP is that first try's.", "known_errors": "Against measurements, this study's HSE06 values (r²SCAN's at metals) were off on average by 0.32 eV (28.4%) in 55 shifts of atoms at interfaces or defects (with the right sign in 50 of the 51 of 0.3 eV or more), 0.33 eV (12.1%) in 16 shifts between layers (with the right sign in 16 of the 16 of 0.3 eV or more) and 0.42 eV (42% of a typical shift of 1 eV) in 38 lines counted from another element's or from a metal's Fermi level. Our marks are 25% with nine right signs in ten for each of the first two groups, and 0.5 eV for the third. By those, the first misses. Without GeO₂'s values, whose miss led us to change Ge's PAW file, the first group was 0.29 eV (26.6%) off, and the first misses. 49 more measured values have no calculated one. A measured peak's assignment to a bonding is itself often inferred, and some were measured on another shell, as Ga's and Ge's 3d. As a test of the frozen core, HSE06's shifts between gas molecules were set against all-electron ΔSCF in PySCF: Al 2p was, on average over 2 shifts, 0.15 eV (12%) off. In r²SCAN, a cell of twice the area moved six shifts in three clean stacks by up to 0.04 eV (4% of a shift of 1 eV), and a 4 × 4 mesh of k-points by up to 0.01. A shift between two layers includes this model's interface dipole. Its error can only be judged from the band offsets, which have the functional's own error too.", "conventions": "A shift is positive where the binding energy is higher, and counts from a layer's mean line in the clean stack: Al 2p from that of the Al₀.₅Ga₀.₅N. A mean line is that of the layer's regular inner atoms, with their mean initial state and the mean screening of up to three of them. A shift's initial-state part is that of the core's Kohn–Sham level in the ground state, and its final-state part is the rest, which comes from how the hole is screened. Each binding energy is calculated as a difference from the same line in a gas, and put on an absolute scale by the measured Al 2p at 79.33 eV in Al(C₅H₇O₂)₃ (as given in Schaaf, Lawrence Berkeley Laboratory preprint LBL-4176, 1975, on an old scale that is probably about 0.2 eV low). A shift uses no measured value. The valence edge of GaN is its bulk's, at the layer's middle in the clean stack, in each functional's own bands, and a crystal's includes spin–orbit coupling. Its distance from this cell's last filled level is our DFT code's, with r²SCAN's for PBEsol. A measurement from the Fermi level is higher by that level's height over the edge. An IAO charge is an atom's charge in our DFT code's intrinsic atomic orbitals, in HSE06, without the hole. Atoms keep their numbers in the clean stack. A depth counts from the plane that divides two layers, which an interface's own atoms can lie on either side of. Interface 1 is the Ga face, (0001), of GaN under Al₀.₅Ga₀.₅N. Interface 2 is the N face, (000-1), of GaN against Al₀.₅Ga₀.₅N.", "mean_lines": [{"line": "Al 2p", "layer": "Al₀.₅Ga₀.₅N", "inner_atoms": 24, "of_which_a_hole_counts_in_the_mean": 1, "shift_eV": "the zero", "Al 2p binding energy from the valence edge of GaN, eV": {"HSE06": 71.69, "r²SCAN": 72.25, "PBEsol": 72.52}, "standard_deviation_of_their_initial_state_shifts_in_PBEsol_eV": 0.04, "slope_of_the_layer's_initial_state_shifts_along_z_in_PBEsol_eV_per_nm": -0.2, "part of the line that is screening by the other layers, in the continuum model, eV": -0.01}], "atoms_with_a_hole": [{"atom": "Al247", "place": "6.0 Å into the Al₀.₅Ga₀.₅N from interface 2", "bonds_angstrom": {"N263": 1.893, "N227": 1.902, "N237": 1.91, "N235": 1.91}, "iao_charge": 1.08, "Al 2p shift, eV": {"HSE06": -0.01, "r²SCAN": -0.01, "PBEsol": -0.01}, "parts_of_PBEsol's_shift_eV": {"initial_state": -0.01, "final_state": 0.0}}, {"atom": "Al305", "place": "1.0 Å into the Al₀.₅Ga₀.₅N from interface 2", "bonds_angstrom": {"N1": 1.899, "N293": 1.903, "N301": 1.909, "N297": 1.91}, "iao_charge": 1.08, "Al 2p shift, eV": {"HSE06": -0.1, "r²SCAN": -0.1, "PBEsol": -0.08}, "parts_of_PBEsol's_shift_eV": {"initial_state": -0.08, "final_state": 0.0}}], "agreement_of_the_functionals_on_those_shifts": {"margin": 0.1, "all methods": {"on_each_atom's_sign": {"agree": 0, "disagree": 0, "too_close_to_tell": 2}, "on_each_pair's_order": {"agree": 0, "disagree": 0, "too_close_to_tell": 1}}, "r²SCAN against HSE06": {"on_each_atom's_sign": {"agree": 0, "disagree": 0, "too_close_to_tell": 2}, "on_each_pair's_order": {"agree": 0, "disagree": 0, "too_close_to_tell": 1}, "mean_difference": 0.0, "mean_absolute_difference_as_percent_of_the_mean_size": null, "mean_absolute_difference_in_changes_between_atoms_as_percent_of_their_mean_size": null}, "PBEsol against HSE06": {"on_each_atom's_sign": {"agree": 0, "disagree": 0, "too_close_to_tell": 2}, "on_each_pair's_order": {"agree": 0, "disagree": 0, "too_close_to_tell": 1}, "mean_difference": 0.01, "mean_absolute_difference_as_percent_of_the_mean_size": null, "mean_absolute_difference_in_changes_between_atoms_as_percent_of_their_mean_size": null}}, "PBEsol's initial-state shifts of all the Al atoms, with no hole": [{"layer": "Al₀.₅Ga₀.₅N", "bonded_to": "four N", "atoms": 40, "mean_eV": 0.0, "range_eV": [-0.08, 0.09]}], "median minutes for one hole on 32 CPUs, with each functional starting from the last one's orbitals": {"PBEsol": 6.9, "r²SCAN": 5.3, "HSE06": 75.5}, "run_times": ["single points of the ground state in VASP, in PBEsol, then r²SCAN, then HSE06 (320 atoms): 10,217 s on 32 vCPUs (AMD EPYC).", "single points with a core hole in VASP, in PBEsol, then r²SCAN, then HSE06, 2 runs (320 atoms): 5,114 to 5,422 s each on 32 vCPUs (AMD EPYC, Intel Xeon)."]}